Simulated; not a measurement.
{"formula": "AgAl3(BO3)4", "space_group": "R32", "property": "surface energy and work function", "of": {"face": "(0 1 -1 2)", "termination": "half a plane of O, with AlB at 0.49 Å, half a plane of O at 0.61 Å and O at 0.83 Å beneath it as cut"}, "method": {"name": "r²SCAN on a slab", "program": "dft"}, "notes": ["The cut isn't flat, but goes round some atoms.", "The cut breaks 11.0 Al–O (1.86 to 1.91 Å) and 3.7 Ag–O (2.34 Å) bonds per nm², for the two new faces together.", "The slab is bare and stoichiometric. A learned potential (PET-OMat) chose its cut and starting positions, from which r²SCAN relaxed it.", "The remaining notes are on the crystal's structure and ground state.", "Without a U, r²SCAN can turn an insulating oxide or halide with moments into a metal.", "r²SCAN can give a metal moments that are too large, or that the real one lacks, and can choose the wrong order."], "caution": "Some of these results are doubtful; see the notes after them.", "structure": {"cell": {"a": 9.288, "c": 7.173}, "sites": [["Ag", "3a", 0, 0, 0], ["Al", "9d", 0.5588, 0, 0], ["B", "3b", 0, 0, 0.5], ["B", "9e", 0.445, 0, 0.5], ["O", "9e", 0.5918, 0, 0.5], ["O", "9e", 0.8517, 0, 0.5], ["O", "18f", 0.0352, 0.2222, 0.1865]], "relaxed_in": "r²SCAN", "starting_structure": "a calculated one from the Alexandria database", "slab": {"atoms": 80, "thickness_A": 13.1, "surface_cell": {"a": 5.87, "b": 9.29, "gamma": 90.0}}}, "values": {"surface_energy_J_per_m2": null, "work_function_eV": null}, "ground_state": {"method": "r²SCAN", "program": "dft", "energy_above_hull_meV_per_atom": 59, "magnetic_order": "ferromagnetic"}, "notes_on_the_results": {"notes": ["More than 3.5 Å below the face, neighbouring atoms move 0.5 Å against each other as the slab relaxes, so it may no longer be a piece of this crystal. So its figures are unreliable, and none is given as a value."], "on_the_method": {"known_error": "None applies, since it gives no value."}}, "run_times": {"this_property": ["The learned potential PET-OMat, first guess at the structure, which DFT may not use (20 atoms): 12 s on 4 vCPUs (Intel Xeon).", "The learned potential PET-OMat, screening and relaxations of candidate slabs, 4 runs: from 75 s (at most 96 atoms, 1 face) to 18 min (at most 200 atoms, 7 faces) on 16 vCPUs, summing to 26 min.", "r²SCAN relaxation in a fixed cell, 5 runs (spin-polarised, cell with vacuum): from 1.9 min (40 atoms, 49 k-points, 6 steps) to 8.7 min (60 atoms, 42 k-points, 6 steps) on 16 vCPUs, summing to 26 min.", "r²SCAN single point, 6 runs (spin-polarised): from 2.1 min (20 atoms, 1,120 k-points) to 6.8 min (60 atoms, 80 k-points, cell with vacuum) on 16 vCPUs, summing to 23 min.", "Together these used 20 vCPU-hours.", "These runs were for 3 cuts of its faces together."]}}